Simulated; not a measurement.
{"formula": "C12H8ClN3OS", "space_group": "P-1", "property": "band gap", "method": {"name": "HSE06, without phonons or spin–orbit coupling, but for the values that name the coupling", "program": "dft", "known_error": ""}, "notes": ["Coordinates of k are in the reciprocal axes of the conventional cell."], "structure": {"cell": {"a": 8.453, "b": 8.546, "c": 9.136, "alpha": 91.46, "beta": 89, "gamma": 116.31}, "sites": [["C", "2i", 0.0007, 0.3089, 0.2654], ["C", "2i", 0.0395, 0.4301, 0.8344], ["C", "2i", 0.086, 0.606, 0.7943], ["C", "2i", 0.1085, 0.8581, 0.1377], ["C", "2i", 0.1228, 0.87, 0.7296], ["C", "2i", 0.2713, 0.7157, 0.2597], ["C", "2i", 0.2757, 0.8822, 0.7867], ["C", "2i", 0.3157, 0.7764, 0.4028], ["C", "2i", 0.3719, 0.6538, 0.1771], ["C", "2i", 0.4375, 0.289, 0.6176], ["C", "2i", 0.4639, 0.7752, 0.4653], ["C", "2i", 0.482, 0.3509, 0.7603], ["H", "2i", 0.1108, 0.1474, 0.9802], ["H", "2i", 0.0993, 0.9754, 0.6896], ["H", "2i", 0.1369, 0.3654, 0.2976], ["H", "2i", 0.2357, 0.8247, 0.4652], ["H", "2i", 0.3343, 0.6064, 0.066], ["H", "2i", 0.4042, 0.9879, 0.8075], ["H", "2i", 0.403, 0.4011, 0.8216], ["H", "2i", 0.5021, 0.8224, 0.5766], ["O", "2i", 0.2557, 0.7228, 0.8269], ["N", "2i", 0.055, 0.2096, 0.9188], ["N", "2i", 0.1182, 0.7141, 0.1949], ["N", "2i", 0.1461, 0.385, 0.9049], ["S", "2i", 0.2652, 0.0643, 0.1374], ["Cl", "2i", 0.2512, 0.2909, 0.5417]], "relaxed_in": "r²SCAN+rVV10", "starting_structure": "a measured one from the Crystallography Open Database"}, "values": {"band_gap_eV": 3.67, "gap_type": "indirect", "valence_top_at": "Γ", "conduction_bottom_at": "zone-boundary point k = (0, 0.5, −0.5)", "least_direct_gap_eV": 3.72, "least_direct_gap_at": "zone-boundary point k = (0, 0.5, −0.5)", "band_gap_with_spin_orbit_eV": 3.67}, "ground_state": {"method": "r²SCAN+rVV10", "program": "dft", "energy_above_hull_meV_per_atom": 325, "band_gap_eV": 2.92, "magnetic_order": "none"}, "notes_on_the_results": {"notes": ["Spin–orbit coupling doesn't change the gap in r²SCAN on this structure, and so is taken not to change HSE06's."]}, "run_times": {"this_property": ["HSE06 single point with band energies (52 atoms, 3×3×3 k-mesh, bands at 7 k-points): 43 s on 32 vCPUs (Intel Xeon).", "r²SCAN single point, 2 runs (52 atoms): 17 s (3×3×3 k-mesh) and 27 s (80 k-points) on 16 vCPUs (Intel Xeon).", "r²SCAN single point with band energies, 3 runs (52 atoms, 3×3×3 k-mesh): from 23 s (bands at 30 k-points) to 57 s (bands at 106 k-points) on 16 vCPUs (Intel Xeon), summing to 1.9 min.", "r²SCAN+SOC single point with band energies (52 atoms, 3×3×3 k-mesh, with a search for the band edges over many further k-points): 34 s on 16 vCPUs (Intel Xeon).", "Together these used 74 vCPU-minutes.", "Of these, the runs added for a study of the band edges with spin–orbit coupling (methods run: r²SCAN, r²SCAN+SOC) used 51 vCPU-minutes.", "A calculation may also rest on runs that weren't added for it."]}}